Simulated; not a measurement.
{"formula": "YbFe2Ge2", "space_group": "I4/mmm", "property": "optical response and colour of a metal", "method": {"name": "r²SCAN", "program": "dft", "known_error": "In our tests on 21 metals, its reflectance near 633 nm missed the measured one by 4 percentage points in the median, but by 19 to 28 in copper, TiN and AuAl₂, and in an earlier test by 38 in VN."}, "notes": ["The spectrum is that of independent particles, without local fields or spin–orbit coupling. The free electrons' damping isn't calculated, but taken as 0.1 eV. The transitions between bands are smeared by 0.1 eV, and their lifetimes, which would smooth peaks and dips, are left out.", "A reflectance is a flat surface's at normal incidence, and the colour is that of its mirror reflection in daylight. They and ε are means over polarisations. The film is free-standing and has that mean ε, and the sunlight is AM1.5G. The sphere is far smaller than the wavelength, and a value for a range is a mean over photon energy. The dip is the lowest clear local minimum from 390 to 750 nm, and its place is only rough.", "These are the figures of the magnetic order that is given, and can change much with that order. The plasma energy and colour can be far off if the moments are false. Correlation, which makes the electrons of a narrow f band heavier, is left out, so the real plasma energies are probably lower. r²SCAN misplaces the f levels of Yb, so the transitions from or to them are unreliable.", "The lowest plasmon is taken as the first energy at which ε₁ rises through zero with an ε₂ under 2, or under 5 if that zero is sharp. The strongest peak of energy loss can lie far higher. Over 8 eV ε₁ often grazes zero, so the plasmon can be many eV wide, and another zero could have counted. Its energy hasn't been tested against measurement.", "The remaining notes are on the crystal's structure and ground state.", "r²SCAN binds trivalent Yb too weakly, by about 0.6 eV for each Yb atom beyond its usual error, and divalent YbCl₂ by 0.4, in our tests against measurement. It also puts Yb's filled 4f levels too high, which narrows the gap of a compound of divalent Yb or closes it. r²SCAN puts the magnetic metals Cr, Fe and Co too low in energy beside many of their compounds, so one that has been made can seem unstable, most of all where that element is among its competing phases.", "r²SCAN can give a metal moments that are too large, or that the real one lacks, and can choose the wrong order."], "caution": "The crystal's structure or ground state is in some doubt; see the notes after the results.", "values": {"unscreened_plasma_energy_of_free_electrons_eV": 3.72, "polarisation_of_plasmon_and_onset": "none, as they are those of the mean ε", "lowest_plasmon_eV": 16.83, "interband_onset_eV": null, "reflectance_percent": {"450 nm": 37, "550 nm": 48, "633 nm": 49, "650 nm": 48}, "permittivity_at_633_nm": {"ε1": 0.89, "ε2": 16}, "dip_in_reflectance": {"wavelength_nm": 440, "reflectance_percent": 37}, "interband_ε2": {"0.5 eV": 56, "0.75 eV": 40, "1 eV": 28, "1.25 eV": 19, "1.5 eV": 16, "2 eV": 16, "3 eV": 10, "5 eV": 8.3}, "colour_CIELAB": {"L*": 74, "a*": -1, "b*": 11, "C*": 11}, "sunlight_absorbed_by_an_opaque_piece_percent": 47, "daylight_through_a_10_nm_film_percent": 33, "width_of_hyperbolic_range_eV": 0.0, "absorption_of_a_small_sphere_in_water_um2_per_um3": {"400 to 700 nm": 19, "700 to 1350 nm": 7.5}, "mean_interband_ε2_from_800_to_2500_nm": 30}, "structure": {"cell": {"a": 3.894, "c": 10.922}, "sites": [["Yb", "2a", 0, 0, 0], ["Fe", "4d", 0, 0.5, 0.25], ["Ge", "4e", 0, 0, 0.3859]], "relaxed_in": "r²SCAN", "starting_structure": "a calculated one from the Materials Project"}, "ground_state": {"method": "r²SCAN", "program": "dft", "energy_above_hull_meV_per_atom": 2, "magnetic_order": "ferromagnetic"}, "notes_on_the_results": {"notes": ["The mean ε₁ first rises through zero at 1.67 eV, but with an ε₂ of 16 that is too damped to count as a plasmon. The lowest zero that is sharp, or has little loss, is the plasmon at 16.83 eV.", "The mean ε₂ of the transitions between bands is already over 1 at 0.3 eV, the lowest energy that is looked at, so no onset is given. A clear window, in which it stays under 1 just above the plasmon, is looked for only where the plasmon lies under 5 eV.", "At 633 nm, by axis, ε is 1.7 + 16i across c and −0.70 + 15i along c. Depending on the polarisation, it reflects 48% across c and 50% along c, a contrast of 2 points.", "The absorption of a small sphere of it in water has no strong, clear peak between 0.5 and 5 eV, but rises to 48 μm² per μm³ by 5 eV. The sphere's plasmon needs ε₁ near −3.5 and a small ε₂.", "From 6.07 eV to 7.20 eV, ε₁ is negative for one polarisation and positive for another, and that is the widest of several such stretches. But to count as hyperbolic it has to be larger in size than ε₂ in both, and no such range is 0.05 eV wide. Within that stretch it comes nearest at 6.68 eV, where ε is 0.49 + 6.3i across c and −3.0 + 7.8i along c.", "The remaining notes are on the crystal's structure and ground state.", "Spin–orbit coupling takes the ground state's density of states at the Fermi level from 0.94 to 1.44 per eV per atom. So large a change may come from a sharp peak, and is then unreliable."]}, "run_times": {"this_property": ["r²SCAN single point with independent-particle optics (5 atoms, 2,304 k-points, 41 empty bands, spin-polarised): 47 min on 4 vCPUs (AMD EPYC)."]}}